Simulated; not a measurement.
{"formula": "La5RuIr2", "space_group": "Cm", "property": "Mössbauer parameters", "of": {"nucleus": "99Ru"}, "method": {"name": "r²SCAN", "program": "dft", "known_error": "In our tests its isomer shifts missed 11 measured ones by 0.06 mm/s on average, of a range of 1.9."}, "notes": ["The parameters are for atoms at rest. Velocities are for the γ ray of 89.4 keV. The coupling is eQVzz, for the excited level's tabulated quadrupole moment Q of +231 mb (Stone, IAEA, INDC(NDS)-0833, 2021).", "The isomer shift is against Ru metal, from the density at the nucleus by a straight line that is fitted to the measured shifts of 11 sites. Four of those are complex ions, which we calculated in salts of our own choice. We haven't compared this nucleus's calculated couplings with measured ones.", "Spin–orbit coupling is left out, which can move the gradients at and beside Ir. In our tests it moved some heavy elements' by next to nothing, and Bi's in Bi₂Se₃ by over half."], "structure": {"cell": {"a": 13.074, "b": 5.782, "c": 9.11, "beta": 132.92}, "sites": [["La", "2a", 0, 0, 0], ["La", "2a", 0.1635, 0, 0.536], ["La", "2a", 0.3557, 0, 0.1443], ["La", "2a", 0.5764, 0, 0.7647], ["La", "2a", 0.7966, 0, 0.3882], ["Ru", "2a", 0.267, 0, 0.3904], ["Ir", "2a", 0.0793, 0, 0.7627], ["Ir", "2a", 0.868, 0, 0.1443]], "relaxed_in": "r²SCAN", "starting_structure": "a calculated one from the Alexandria database"}, "values": {"sites": {"Ru": {"isomer_shift_mm_per_s": 0.07, "quadrupole_coupling_mm_per_s": 0.19, "Vzz_1e21_V_per_m2": 2.39, "asymmetry": 0.64, "Vzz_axis": "at 29° to its shortest bond (to La)"}}}, "ground_state": {"method": "r²SCAN", "program": "dft", "energy_above_hull_meV_per_atom": 33, "magnetic_order": "none"}, "notes_on_the_results": {"notes": ["By Löwdin's projections, Ru's d orbitals hold 7.62 electrons, and dxy + dx²−y² − (dxz + dyz)/2 − dz² is +0.09, with z along the axis of Vzz. These counts move charge from anions to cations, so they compare only between sites with like neighbours, and to about 0.03 electron. A positive imbalance makes Vzz more positive, but uneven p orbitals, which aren't counted, often outweigh it."]}, "run_times": {"this_property": ["r²SCAN single point with electric field gradients, 2 runs (8 atoms): 59 s (768 k-points) and 69 s (1,620 k-points) on 16 vCPUs.", "r²SCAN single point (8 atoms, 360 k-points): 28 s on 16 vCPUs (AMD EPYC).", "Together these used 42 vCPU-minutes."]}}